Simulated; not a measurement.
{"material": "amorphous SiO₂/largely crystalline HfO₂ with an oxide layer of Zr, at 10.9×10¹⁴ cations/cm²", "family": "thinner and thicker dipole layers between amorphous silica and largely crystalline hafnia", "design": {"dopant": "Zr", "codopant": null, "share": 50, "cations": 12}, "added_cations_1e14_per_cm2": {"Zr": 10.88}, "method": "Learned potentials made this structure. NEP89 quenched the two films, and PET-MAD relaxed them, and then, with every mass set to 25 u, melted the middle of the stack at 5000 K, held it at 3200 K for 4.5 ps, cooled it to 1400 K in 9 ps and then to 100 K, and relaxed it. r²SCAN at 500 eV (PAW, Γ point, dipole correction) then relaxed it for up to 12 steps, towards 0.12 eV/Å. Atoms tagged 0 stayed where the potentials put them, and those tagged 2 moved as one body. The undoped stacks' and crystalline oxides' values were calculated beforehand in the DFT code, with the same PAW files. A threshold shift is the vacuum step of a blank, which is the same stack with a layer of HfO₂, less this stack's. The blank's layer has as many cations as this one. What HSE06 adds to the blank is taken from a blank with eight. No cell was tested for whether bonds still join the silica to the hafnia.", "check_against_measurements": "At this dose the method failed its check. With La, Al and Y, mean shifts from the blank were 0.37 V off, where predicting no shift gives 0.29, though the three came out in the measured order. From the stack with no layer, which wasn't the check's zero, they were 0.20 V off. The measured values were interpolated or scaled from other doses, and the other elements and quantities are unchecked at this one. No measured shift was compared for Zr.", "limits": "There is no silicon channel, gate metal or fixed charge, and the layer was put at the interface by hand. The potentials have no explicit long-range electrostatics. PET-MAD's energies favour large dipoles more than r²SCAN's do, so it probably exaggerates differences between layers. The slab's free faces can set its gap. The melt's height is fixed by an assumed volume for each oxide, which the added thickness mostly repeats.", "note": "This is one small glass. Its step scatters from glass to glass by 0.6 to 1.2 V, depending on the layer, so only the mean of many is a prediction. A state's shares are as the DFT code divides it among the atoms, and another division would give other shares.", "zero_of_the_shifts": "The blank only adds HfO₂ to HfO₂, which should shift nothing, yet its vacuum step lies 0.41 ± 0.05 V from that of the stack with no layer, for an unknown cause. So the zero of these shifts is unsure by about that much, and those from the blank were mostly more negative than the measured ones. This layer's mean shift is negative from the blank and positive from the stack with no layer, so the calculation doesn't show which way it moves a threshold.", "threshold_shift_of_all_cells_V": {"mean": -0.118, "standard_error": 0.066, "cells": 128, "mean_from_the_stack_with_no_layer": 0.292}, "r2SCAN": {"vacuum_step_hafnia_less_silica_eV": -1.422, "slab_gap_eV": 4.2, "highest_filled_state_shares": {"O": 0.94, "Si": 0.01, "Hf": 0.01, "Zr": 0.04}, "lowest_empty_state_shares": {"O": 0.39, "Si": 0.0, "Hf": 0.47, "Zr": 0.14}, "threshold_shift_V": -0.56, "largest_force_left_eV_per_angstrom": 0.113, "dopants": {"Zr": {"effective_coordination_number": 5.52, "oxygen_bond_angstrom": 2.094, "share_of_its_oxygens_on_Si": 0.36, "share_of_its_oxygens_on_Hf": 0.55}}, "Si_O_Si_bridges": 38, "oxygens_on_one_Si": 19, "O_O_bonds": 0}, "structure_from_the_learned_potentials": {"cell_angstrom": [10.5, 10.5, 30.0], "elements": "O O O O Si O Si O O O O O Si O O Si Si Si O Si Si O O O Si O Si O O Si O O O Si O O O O O Si Si O O Si O O O O O Si Si O O O O O O Si Si O Si O O O Si Si O O Si O O Si O O Hf Hf O O O O O O O O O Hf Hf O Hf O Hf Hf Hf Hf O O Hf O Hf O O O O O O O O Hf Hf O Hf Hf Hf O O O Hf O O O O O O Hf O Hf O O O O O O Hf Hf O O O Hf O O O O Hf Hf Zr Zr O O Zr O Zr O O O Zr O Zr O O O Zr O O O O Zr O O O O O O Zr O O Zr Zr O O Zr", "tags": "101100001101111010111001000011101101111100010001011101000000111001010010112112121122211212111222212212111212222211222221211211111212212111122212111111111111111111111111111111111111", "positions_angstrom": [[4.551, 7.777, 12.859], [8.443, 6.073, 7.601], [3.923, 5.461, 13.374], [6.402, 5.692, 12.466], [9.724, 2.888, 8.082], [2.887, 0.908, 7.787], [4.263, 3.494, 6.755], [10.034, 6.24, 5.591], [0.865, 9.279, 9.844], [0.852, 2.382, 12.426], [4.219, 4.968, 6.088], [9.838, 6.313, 10.22], [3.361, 1.855, 9.04], [4.468, 6.223, 10.648], [0.709, 6.791, 12.587], [7.697, 0.242, 5.612], [1.882, 3.068, 11.403], [8.454, 5.959, 5.968], [6.688, 2.079, 10.344], [0.727, 6.08, 11.094], [4.917, 6.259, 12.293], [3.634, 6.554, 7.95], [2.22, 6.694, 5.785], [2.612, 9.607, 11.84], [1.938, 1.7, 6.7], [7.77, 4.581, 5.378], [6.352, 8.117, 5.872], [4.83, 7.526, 5.727], [7.724, 4.548, 9.694], [5.917, 0.654, 10.396], [8.404, 3.341, 11.883], [3.028, 2.708, 5.999], [8.914, 8.797, 8.794], [8.933, 5.456, 9.068], [8.655, 2.882, 6.895], [9.072, 2.192, 9.413], [10.353, 4.768, 13.765], [3.345, 3.142, 12.088], [2.125, 2.244, 10.017], [7.995, 3.027, 10.369], [7.491, 9.409, 8.255], [9.236, 10.458, 5.168], [0.541, 7.594, 7.686], [6.047, 8.44, 15.63], [6.641, 9.567, 5.14], [3.904, 3.24, 8.347], [10.012, 4.357, 8.717], [6.688, 9.988, 9.542], [6.643, 8.289, 7.454], [3.573, 6.951, 9.527], [5.322, 3.554, 17.466], [3.561, 8.58, 9.57], [7.672, 0.173, 7.246], [7.783, 0.244, 16.222], [0.144, 10.117, 7.453], [0.609, 8.67, 5.285], [5.844, 3.1, 6.584], [0.024, 8.908, 8.534], [0.727, 7.261, 6.086], [7.322, 1.73, 5.06], [0.511, 6.157, 14.122], [1.846, 6.156, 15.104], [1.986, 7.036, 10.371], [1.306, 0.767, 5.528], [0.179, 10.134, 5.823], [2.258, 8.849, 10.529], [0.671, 2.4, 7.501], [4.098, 3.946, 16.481], [3.73, 6.478, 6.352], [7.495, 7.1, 5.326], [4.477, 0.972, 9.737], [7.357, 3.101, 5.966], [5.347, 4.417, 18.867], [10.223, 5.457, 21.268], [7.413, 7.102, 24.512], [1.312, 3.521, 20.795], [4.963, 1.9, 21.067], [8.56, 1.852, 24.94], [1.052, 9.352, 16.911], [8.887, 3.603, 23.127], [7.606, 8.949, 20.988], [2.584, 7.462, 19.594], [3.31, 5.348, 24.937], [0.913, 3.599, 22.934], [0.874, 8.851, 24.892], [3.946, 8.725, 18.581], [8.635, 3.689, 16.54], [8.562, 8.85, 24.94], [3.488, 1.38, 19.176], [6.161, 3.604, 22.927], [8.504, 6.942, 16.173], [6.33, 0.093, 20.846], [1.074, 6.982, 20.836], [7.413, 3.602, 24.513], [3.316, 8.856, 24.936], [6.12, 8.853, 24.881], [4.752, 8.854, 23.407], [10.462, 7.105, 19.137], [10.004, 8.852, 23.418], [3.315, 1.852, 24.936], [5.97, 8.8, 17.253], [3.632, 3.602, 23.119], [9.221, 1.958, 17.57], [4.916, 5.334, 21.232], [5.088, 8.829, 21.351], [3.636, 7.103, 23.127], [0.429, 0.908, 15.378], [4.752, 1.854, 23.406], [7.416, 0.101, 24.513], [0.871, 1.854, 24.895], [10.004, 1.853, 23.419], [2.166, 3.601, 24.517], [6.303, 3.629, 20.738], [10.281, 1.801, 21.274], [8.885, 7.105, 23.122], [6.115, 5.353, 24.884], [2.166, 7.102, 24.518], [6.162, 7.101, 22.925], [0.914, 7.105, 22.933], [7.841, 7.075, 19.378], [3.635, 0.105, 23.12], [7.824, 3.61, 19.263], [10.193, 0.095, 19.204], [2.17, 0.102, 24.518], [10.399, 3.633, 19.417], [6.332, 7.163, 20.813], [7.983, 5.3, 15.167], [5.094, 10.356, 19.285], [2.264, 5.32, 21.015], [0.868, 5.356, 24.885], [5.04, 7.106, 19.232], [8.558, 5.355, 24.936], [4.749, 5.352, 23.409], [3.642, 5.534, 19.514], [6.12, 1.855, 24.88], [5.132, 2.035, 18.067], [7.449, 5.317, 21.081], [8.93, 5.319, 19.627], [10.492, 8.806, 21.194], [8.888, 0.102, 23.127], [0.914, 0.101, 22.938], [6.163, 0.101, 22.927], [1.009, 0.129, 20.783], [10.0, 5.355, 23.412], [6.232, 0.319, 17.399], [9.682, 0.12, 16.83], [10.242, 7.124, 15.255], [8.931, 5.477, 17.567], [2.014, 3.664, 17.045], [2.252, 1.726, 20.849], [3.57, 7.183, 14.715], [3.548, 1.111, 14.272], [9.1, 8.603, 17.414], [2.545, 10.049, 19.608], [8.983, 1.929, 19.62], [5.353, 9.639, 14.832], [0.235, 2.788, 14.298], [2.884, 3.518, 19.265], [7.521, 8.199, 15.083], [3.886, 10.382, 17.21], [3.932, 3.239, 13.956], [5.316, 6.988, 15.559], [5.893, 3.214, 13.876], [2.058, 5.541, 17.935], [7.615, 0.183, 19.009], [8.982, 8.759, 19.475], [2.159, 3.266, 14.969], [2.744, 9.042, 14.556], [2.172, 1.698, 17.559], [1.327, 4.599, 11.051], [0.175, 3.794, 16.303], [5.59, 0.146, 11.886], [4.21, 10.0, 13.168], [3.124, 7.746, 16.926], [7.494, 1.856, 21.033], [7.487, 4.216, 13.461], [1.214, 7.28, 17.165], [8.732, 2.839, 14.694], [6.686, 3.371, 16.694], [2.384, 0.119, 15.875]]}, "structure_after_r2SCAN": {"cell_angstrom": [10.5, 10.5, 30.0], "elements": "O O O O Si O Si O O O O O Si O O Si Si Si O Si Si O O O Si O Si O O Si O O O Si O O O O O Si Si O O Si O O O O O Si Si O O O O O O Si Si O Si O O O Si Si O O Si O O Si O O Hf Hf O O O O O O O O O Hf Hf O Hf O Hf Hf Hf Hf O O Hf O Hf O O O O O O O O Hf Hf O Hf Hf Hf O O O Hf O O O O O O Hf O Hf O O O O O O Hf Hf O O O Hf O O O O Hf Hf Zr Zr O O Zr O Zr O O O Zr O Zr O O O Zr O O O O Zr O O O O O O Zr O O Zr Zr O O Zr", "tags": "101100001101111010111001000011101101111100010001011101000000111001010010112112121122211212111222212212111212222211222221211211111212212111122212111111111111111111111111111111111111", "positions_angstrom": [[4.527, 7.698, 12.763], [8.443, 6.073, 7.601], [3.84, 5.37, 13.229], [6.338, 5.584, 12.336], [9.724, 2.888, 8.082], [2.887, 0.908, 7.787], [4.263, 3.494, 6.755], [10.034, 6.24, 5.591], [0.855, 9.286, 9.839], [0.658, 2.281, 12.151], [4.219, 4.968, 6.088], [9.78, 6.326, 10.166], [3.348, 1.856, 9.026], [4.433, 6.16, 10.572], [0.668, 6.741, 12.485], [7.697, 0.242, 5.612], [1.747, 3.03, 11.256], [8.454, 5.959, 5.968], [6.649, 2.051, 10.262], [0.681, 6.058, 10.994], [4.868, 6.178, 12.199], [3.634, 6.554, 7.95], [2.22, 6.694, 5.785], [2.601, 9.612, 11.786], [1.938, 1.7, 6.7], [7.77, 4.581, 5.378], [6.352, 8.117, 5.872], [4.83, 7.526, 5.727], [7.688, 4.494, 9.612], [5.888, 0.629, 10.366], [8.41, 3.268, 11.776], [3.028, 2.708, 5.999], [8.913, 8.807, 8.797], [8.899, 5.433, 9.043], [8.655, 2.882, 6.895], [9.064, 2.149, 9.369], [10.238, 4.631, 13.51], [3.18, 3.088, 11.98], [2.038, 2.225, 9.886], [7.963, 2.977, 10.277], [7.491, 9.409, 8.255], [9.236, 10.458, 5.168], [0.541, 7.594, 7.686], [5.957, 8.246, 15.426], [6.641, 9.567, 5.14], [3.904, 3.24, 8.347], [10.012, 4.357, 8.717], [6.646, 9.966, 9.514], [6.643, 8.289, 7.454], [3.545, 6.941, 9.502], [5.119, 3.379, 17.081], [3.561, 8.57, 9.558], [7.672, 0.173, 7.246], [7.616, 0.057, 15.903], [0.144, 10.117, 7.453], [0.609, 8.67, 5.285], [5.844, 3.1, 6.584], [0.024, 8.908, 8.534], [0.727, 7.261, 6.086], [7.322, 1.73, 5.06], [0.397, 5.993, 13.94], [1.72, 5.946, 14.924], [1.958, 7.03, 10.316], [1.306, 0.767, 5.528], [0.179, 10.134, 5.823], [2.247, 8.84, 10.49], [0.671, 2.4, 7.501], [3.885, 3.805, 16.11], [3.73, 6.478, 6.352], [7.495, 7.1, 5.326], [4.42, 0.968, 9.783], [7.357, 3.101, 5.966], [5.13, 4.208, 18.494], [10.021, 5.25, 20.891], [7.188, 6.895, 24.113], [1.1, 3.328, 20.412], [4.738, 1.724, 20.66], [8.336, 1.646, 24.541], [0.898, 9.176, 16.593], [8.662, 3.397, 22.728], [7.383, 8.748, 20.644], [2.402, 7.284, 19.289], [3.086, 5.142, 24.538], [0.688, 3.393, 22.535], [0.649, 8.645, 24.493], [3.785, 8.541, 18.341], [8.444, 3.502, 16.322], [8.338, 8.644, 24.541], [3.313, 1.19, 18.848], [5.937, 3.398, 22.528], [8.346, 6.769, 15.902], [6.164, -0.096, 20.454], [0.871, 6.781, 20.468], [7.189, 3.396, 24.114], [3.092, 8.649, 24.537], [5.896, 8.647, 24.482], [4.528, 8.648, 23.008], [10.281, 6.927, 18.772], [9.78, 8.646, 23.019], [3.091, 1.646, 24.537], [5.912, 8.574, 17.054], [3.408, 3.396, 22.72], [9.049, 1.753, 17.228], [4.707, 5.118, 20.856], [4.837, 8.615, 20.909], [3.412, 6.896, 22.728], [0.229, 0.712, 15.039], [4.528, 1.648, 23.007], [7.191, -0.106, 24.114], [0.647, 1.647, 24.496], [9.779, 1.647, 23.02], [1.941, 3.394, 24.118], [6.08, 3.428, 20.34], [10.063, 1.599, 20.889], [8.661, 6.899, 22.723], [5.891, 5.147, 24.485], [1.941, 6.896, 24.118], [5.938, 6.894, 22.526], [0.69, 6.899, 22.534], [7.661, 6.881, 19.044], [3.411, -0.102, 22.721], [7.623, 3.405, 18.838], [10.011, -0.102, 18.836], [1.946, -0.105, 24.119], [10.196, 3.438, 19.032], [6.123, 6.948, 20.427], [7.86, 5.131, 14.912], [4.925, 10.22, 18.918], [2.05, 5.119, 20.645], [0.644, 5.15, 24.486], [4.856, 6.854, 18.854], [8.334, 5.148, 24.537], [4.525, 5.145, 23.01], [3.426, 5.337, 19.144], [5.895, 1.649, 24.481], [4.906, 1.85, 17.622], [7.237, 5.091, 20.706], [8.724, 5.114, 19.288], [10.269, 8.609, 20.814], [8.664, -0.104, 22.728], [0.69, -0.105, 22.538], [5.939, -0.105, 22.528], [0.809, -0.066, 20.407], [9.775, 5.149, 23.013], [5.977, 0.11, 16.959], [9.504, -0.083, 16.483], [10.115, 6.955, 15.05], [8.756, 5.308, 17.273], [1.781, 3.487, 16.748], [2.033, 1.536, 20.486], [3.417, 7.043, 14.575], [3.513, 0.987, 14.142], [8.932, 8.425, 17.094], [2.376, 9.857, 19.302], [8.768, 1.712, 19.25], [5.31, 9.589, 14.819], [0.012, 2.612, 14.012], [2.677, 3.318, 18.906], [7.379, 7.995, 14.754], [3.679, 10.148, 16.931], [3.794, 3.157, 13.828], [5.193, 6.822, 15.354], [5.722, 2.983, 13.582], [1.859, 5.349, 17.646], [7.44, -0.012, 18.673], [8.763, 8.592, 19.134], [1.931, 2.981, 14.71], [2.698, 8.917, 14.362], [1.966, 1.506, 17.244], [1.265, 4.581, 10.913], [-0.034, 3.652, 16.008], [5.629, 0.085, 11.853], [4.217, 9.909, 13.069], [2.97, 7.536, 16.694], [7.277, 1.682, 20.668], [7.317, 4.027, 13.284], [1.026, 7.137, 16.914], [8.535, 2.656, 14.472], [6.467, 3.259, 16.28], [2.202, 0.028, 15.592]]}, "run_times": ["melt and quench of 2 cells with the learned potential PET-MAD, 64 runs (180 atoms): 3,702 to 5,894 s each on 4 vCPUs (AMD EPYC, Intel Xeon).", "r²SCAN relaxation, 128 runs (180 atoms): 91 to 1,520 s each on 16 vCPUs (AMD EPYC, Intel Xeon).", "HSE06 single point, 4 runs (180 atoms): 464 to 622 s each on 16 vCPUs (AMD EPYC)."]}